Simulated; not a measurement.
{"formula": "C8H10N2OS", "space_group": "P-1", "property": "spin–orbit splittings at the band edges", "method": {"name": "r²SCAN with spin–orbit coupling", "program": "dft", "known_error": "In our tests on 11 semiconductors with no atom heavier than tellurium, r²SCAN's split-off energies were typically 5% under the measured ones (in Carrier and Wei, arXiv:cond-mat/0403409), while its gaps are usually too narrow, and its spin splittings have had only one test against measurement (Sakano et al., arXiv:1205.3005)."}, "notes": ["The bands, and so the gap, were made self-consistent with spin–orbit coupling, with no atom moved.", "The crystal has an inversion, which with time reversal keeps every level twofold, so no band's spins are split.", "Coordinates of k are in the reciprocal axes of the conventional cell.", "The remaining notes are on the crystal's structure and ground state.", "In a crystal of molecules, the gap in r²SCAN+rVV10 was typically 35 to 45% narrower than by G₀W₀ in our tests."], "values": {"r²SCAN_gap_without_the_coupling_eV": 3.58, "r²SCAN_gap_with_the_coupling_eV": 3.57, "valence_top_at": "near k = (0.5, 0.25, 0.46)", "conduction_bottom_at": "near k = (0.15, −0.13, 0.17)", "valence_spin_splitting_meV": 0, "valence_spin_splitting_coefficient_α_eV_Å": 0, "conduction_spin_splitting_meV": 0, "conduction_spin_splitting_coefficient_α_eV_Å": 0}, "structure": {"cell": {"a": 6.675, "b": 8.339, "c": 8.817, "alpha": 65.04, "beta": 70.55, "gamma": 82.09}, "sites": [["C", "2i", 0.0045, 0.0049, 0.2827], ["C", "2i", 0.0065, 0.7643, 0.9876], ["C", "2i", 0.0259, 0.5141, 0.2513], ["C", "2i", 0.082, 0.3908, 0.869], ["C", "2i", 0.2033, 0.824, 0.9661], ["C", "2i", 0.2253, 0.5713, 0.2283], ["C", "2i", 0.3121, 0.7266, 0.0862], ["C", "2i", 0.3928, 0.3086, 0.4037], ["H", "2i", 0.0335, 0.1001, 0.7466], ["H", "2i", 0.0466, 0.6042, 0.6361], ["H", "2i", 0.1151, 0.9546, 0.3591], ["H", "2i", 0.1406, 0.949, 0.6441], ["H", "2i", 0.2355, 0.4359, 0.8529], ["H", "2i", 0.2734, 0.9451, 0.8574], ["H", "2i", 0.274, 0.2598, 0.2398], ["H", "2i", 0.3937, 0.5539, 0.3965], ["H", "2i", 0.3961, 0.0822, 0.3714], ["H", "2i", 0.4656, 0.7726, 0.0695], ["O", "2i", 0.109, 0.1501, 0.1253], ["N", "2i", 0.3372, 0.4794, 0.3517], ["N", "2i", 0.3417, 0.2088, 0.3375], ["S", "2i", 0.472, 0.779, 0.4452]], "relaxed_in": "r²SCAN+rVV10", "starting_structure": "a measured one from the Crystallography Open Database"}, "ground_state": {"method": "r²SCAN+rVV10", "program": "dft", "energy_above_hull_meV_per_atom": 181, "magnetic_order": "none"}, "notes_on_the_results": {"notes": ["Without the coupling, neither edge is a threefold level that lies clear of the other bands, so no split-off energy is given."]}, "run_times": {"this_property": ["r²SCAN single point, 2 runs (44 atoms): 7 s (36 k-points) and 15 s (96 k-points) on 16 vCPUs (AMD EPYC).", "r²SCAN single point with band energies, 3 runs (44 atoms, 36 k-points): from 9 s (bands at 30 k-points) to 18 s (bands at 97 k-points) on 16 vCPUs (AMD EPYC), summing to 44 s.", "r²SCAN+SOC single point with band energies (44 atoms, 36 k-points, with a search for the band edges over many further k-points): 26 s on 16 vCPUs (AMD EPYC).", "Together these used 25 vCPU-minutes."]}}